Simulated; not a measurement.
{"formula": "Ca6SnO8", "space_group": "Fm-3m", "property": "infrared spectrum", "method": {"name": "r²SCAN, from the harmonic vibrations at Γ and the Born charges", "program": "dft", "known_error": "In our tests of r²SCAN on 200 measured infrared and Raman lines of 41 crystals, half of the frequencies were within 1.6% and nine in ten within 7%, soft ones worst, but no intensity was compared with a measurement."}, "notes": ["By symmetry, the optical modes are A1g + Eg + 2T2g, seen in Raman spectra alone; 6T1u, seen in infrared spectra alone; and A2u + Eu + T1g + 3T2u, seen in neither.", "The lines are at their harmonic, transverse frequencies. Stability away from Γ wasn't calculated. Only some are described one by one, mostly the strongest. Intensities are areas, averaged over directions and for a mole of the formula as it's written. A relative one has the largest as 100, and is null where symmetry forbids the line. Only the main shares of the kinetic energy are given. A line with no motion named may still stretch bonds.", "The values leave out spin–orbit coupling.", "The remaining notes are on the crystal's structure and ground state.", "The gap in r²SCAN is typically 20 to 30% too narrow, by our tests."], "values": {"infrared_active_lines": 6, "strongest_line_cm-1": 305, "its_intensity_km_per_mol": 5528, "total_intensity_km_per_mol": 9727, "highest_polar_longitudinal_frequency_cm-1": 583, "lines": [{"frequency_cm-1": 128, "symmetry": "T2u", "relative_intensity": null, "raman_active": false, "kinetic_energy": "Ca 98%"}, {"frequency_cm-1": 281, "symmetry": "T1u", "relative_intensity": 16, "raman_active": false, "kinetic_energy": "Ca 93%"}, {"frequency_cm-1": 305, "symmetry": "T1u", "relative_intensity": 100, "raman_active": false, "kinetic_energy": "Ca 63%, O 37%"}, {"frequency_cm-1": 328, "symmetry": "T1u", "relative_intensity": 32, "raman_active": false, "kinetic_energy": "O 70%, Ca 29%"}, {"frequency_cm-1": 396, "symmetry": "T1u", "relative_intensity": 17, "raman_active": false, "kinetic_energy": "O 60%, Ca 23%, Sn 17%"}, {"frequency_cm-1": 466, "symmetry": "T1u", "relative_intensity": 9, "raman_active": false, "kinetic_energy": "O 92%", "motion": "stretches Sn–O antisymmetrically"}, {"frequency_cm-1": 543, "symmetry": "A1g", "relative_intensity": null, "raman_active": true, "kinetic_energy": "O 100%", "motion": "stretches Sn–O symmetrically"}], "all_absorbing_lines_cm-1": [165, 281, 305, 328, 396, 466], "their_relative_intensities": [2, 16, 100, 32, 17, 9]}, "structure": {"cell": {"a": 9.522}, "sites": [["Ca", "24d", 0, 0.25, 0.25], ["Sn", "4a", 0, 0, 0], ["O", "8c", 0.25, 0.25, 0.25], ["O", "24e", 0.2208, 0, 0]], "relaxed_in": "r²SCAN", "starting_structure": "a calculated one, made by putting other elements into a structure from the Materials Project or the Crystallography Open Database and relaxing it with the learned potential PET-OMat"}, "ground_state": {"method": "r²SCAN", "program": "dft", "energy_above_hull_meV_per_atom": 14, "magnetic_order": "none"}, "notes_on_the_results": {"notes": ["The Born charges, as means over directions and each element's atoms, are 2.32 for Ca, 3.53 for Sn and −2.18 for O. A flat surface's strongest phonon polariton, at which the permittivity is −1, lies at 540 cm⁻¹."]}, "run_times": {"this_property": ["r²SCAN DFPT Γ-point phonons, permittivity and Born charges with their ground state (15 atoms, 4×4×4 k-mesh): 1.8 min on 16 vCPUs (AMD EPYC)."]}}